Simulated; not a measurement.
{"formula": "Rh3PdSi2", "space_group": "Pmc2_1", "property": "electric field gradients and quadrupole couplings", "method": {"name": "r²SCAN", "program": "our DFT code", "known_error": "In our tests on 74 crystals, 83 quadrupole couplings of various elements lay typically 10% from the measured ones, and within 25% four times in five, though small ones can be far off."}, "notes": ["The gradients are for atoms at rest. Vzz is the tensor's principal value of largest size. A coupling is the size of eQVzz/h, for the isotope's tabulated quadrupole moment Q (Stone, IAEA, INDC(NDS)-0833, 2021). A site's number counts its element's sites in the structure's order.", "The gradient at Pd is what is left of large parts that cancel. In our repeats of gradients over 0.3 × 10²¹ V/m² that passed our other checks, our DFT code's and VASP's sizes differed by over a quarter at 3 of 36 sites of Pd and 12 of 55 of Pt."], "structure": {"cell": {"a": 3.891, "b": 7.192, "c": 5.785}, "sites": [["Rh", "2a", 0, 0.0682, 0], ["Rh", "2a", 0, 0.3215, 0.3766], ["Rh", "2b", 0.5, 0.1841, 0.6804], ["Pd", "2b", 0.5, 0.4276, 0.0612], ["Si", "2a", 0, 0.3584, 0.7856], ["Si", "2b", 0.5, 0.1301, 0.2781]], "relaxed_in": "r²SCAN", "starting_structure": "a calculated one from the Alexandria database"}, "values": {"sites": {"Rh1": {"Vzz_1e21_V_per_m2": 2.64, "asymmetry": 0.4}, "Rh2": {"Vzz_1e21_V_per_m2": 2.82, "asymmetry": 0.16}, "Rh3": {"Vzz_1e21_V_per_m2": 1.77, "asymmetry": 0.39}, "Pd": {"Vzz_1e21_V_per_m2": -0.97, "asymmetry": 0.13, "Vzz_axis": "at 39° to its shortest bond (to Si)", "isotope": "105Pd", "quadrupole_coupling_size_MHz": 15.5, "highest_NQR_line_MHz": 4.62}, "Si1": {"Vzz_1e21_V_per_m2": -1.66, "asymmetry": 0.51}, "Si2": {"Vzz_1e21_V_per_m2": -2.2, "asymmetry": 0.79}}}, "ground_state": {"method": "r²SCAN", "program": "our DFT code", "energy_above_hull_meV_per_atom": 10, "magnetic_order": "none"}, "notes_on_the_results": {"notes": ["Among the atoms of Pd, Vzz lies along 2 different directions.", "By Löwdin's projections, Pd's d orbitals hold 9.28 electrons, and dxy + dx²−y² − (dxz + dyz)/2 − dz² is −0.03, with z along the axis of Vzz. These counts move charge from anions to cations, so they compare only between sites with like neighbours, and to about 0.03 electron. A positive imbalance makes Vzz more positive, but uneven p orbitals, which aren't counted, often outweigh it.", "At Rh1, Rh2, Rh3, Si1 and Si2, a coarser mesh of k-points may change the gradient by up to a quarter, or by 0.04 × 10²¹ V/m² where it is small."]}, "run_times": {"this_property": ["Our DFT code, r²SCAN single point with electric field gradients (12 atoms, 1,170 k-points): 45 s on 16 vCPUs (AMD EPYC).", "Our DFT code, r²SCAN single point with electric field gradients (12 atoms, 540 k-points): 50 s on 4 vCPUs (AMD EPYC).", "Our DFT code, r²SCAN single point (12 atoms, 540 k-points): 67 s on 4 vCPUs (AMD EPYC).", "Together these used 20 vCPU-minutes."]}}